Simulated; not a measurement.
{"fragment": "CH2C(CH2)NH", "formula": "C3H5N", "face": "NiSi₂(111)", "about": "Part of a network of reactions for the thermal atomic layer deposition of NiSi2 on itself. The slab was cut from the crystal at rev-vdW-DF2's lattice (a = 5.437 Å), and is 10.9 Å thick, with its lowest 50% of atoms held and Si outermost. In rev-vdW-DF2 it had the lowest surface energy of 18 endings of 9 low-index faces that aren't polar, each in its smallest cell, at chemical potentials midway between those of the film's equilibria with its two neighbouring solids. In rev-vdW-DF2's tests of this slab with Cl, CO and an adatom, a finer k-mesh than the energies' moved an energy of adsorption by up to 0.02 eV (2.5%), a wider cell (where the site was the same) by 0.009 eV (1.1%), and more held layers by 0.01 eV (1.2%), where the percentages are of those energies' mean size.", "method": "Plane-wave PAW DFT. rev-vdW-DF2 made the structures and vibrations, from starts that learned potentials proposed, and r²SCAN+rVV10, optB88-vdW and RPBE are single points on those structures. optB88-vdW is close kin to rev-vdW-DF2, so their agreement shows little, and RPBE has no dispersion, so it binds large fragments too weakly. A star marks what is adsorbed. Each fragment is alone in its cell on a clean face, where a film that grows is crowded and rough. Energies are electronic, with no zero-point energy unless they say so. The slab is Ni36Si72, with its lowest 54 atoms held, in a cell of 1.15 nm² by 27.5 Å, with a dipole correction. Its k-mesh is 2×2 shifted for structures and 3×3 shifted for energies, which are extrapolated from a Gaussian smearing of 0.2 eV. Each energy had a search for lower electronic states. rev-vdW-DF2's also tested for a magnet, and the other methods have spin only where it found one. Free molecules and solids were relaxed in rev-vdW-DF2 too, in cells and meshes of their own, and each method has one cutoff for them and the slab. Atoms count as bonded within 1.22 times the sum of their covalent radii plus 0.1 Å, and hollows of different stacking aren't told apart. Wavenumbers are with the slab held still, so by the reduced mass the stretch of a bond to one of its atoms is too low, by up to about half where that atom is much the lighter.", "search": "The learned potential PET-MAD relaxed 112 starts, which were made by docking it at random sites. It then tried 64 changes to the lowest. Another learned potential relaxed 144 more starts. DFT relaxed 3 of the proposed structures.", "known_errors": ["Against 9 binding energies of H, O and small molecules on Ru, Rh and Ir, derived from measurements, the mean absolute error was 0.33 eV (29% of the mean size) in rev-vdW-DF2, 0.49 (43%) in r²SCAN+rVV10, 0.33 (29%) in optB88-vdW and 0.29 (25%) in RPBE. In rev-vdW-DF2, all of them were too strong. RPBE's error is mostly that of NH₃ and two alkanes, which it binds too weakly or not at all. In rev-vdW-DF2, 7 differences between them of over 0.2 eV (0.61 on average) were 25% off, and 100% had the right sign. So rev-vdW-DF2 missed our pass mark (0.2 eV and 25%, with differences under 50% off and 85% right in sign). Trends between faces are barely tested. No measured case had a halogen, a precursor or a large ligand, or was on Mo or a compound.", "A random 75 early fragments were searched again, about three times as hard and from another seed. In rev-vdW-DF2 that found a state over 0.1 eV lower (3% of a mean formation energy) in 6 of them, by at most 0.8 eV. The larger ones among them had had about 50 to 65 starts on PET-MAD, where later ones have 112."], "formation_energy_eV": {"reaction": "3 CH4(g) + NH3(g) → CH2C(CH2)NH* + 5 H2(g)", "rev-vdW-DF2": 2.12, "r²SCAN+rVV10": 2.36, "optB88-vdW": 2.05, "RPBE": 3.39, "range": "1.34 eV, 54% of their mean size (0.31 eV without RPBE)", "signs": "agree"}, "in_rev-vdW-DF2": {"bonded": "C to 1 Si (×2); N to 1 Si", "bonds_to_the_slab_Å": {"C1–Si(s)": [2.0], "C5–Si(s)": [2.05], "N8–Si(s)": [1.89]}, "own_bonds_Å": {"C1–H2": 1.1, "C1–H3": 1.1, "C1–C4": 1.47, "C4–C5": 1.46, "C5–H6": 1.1, "C5–H7": 1.1, "C4–N8": 1.37, "N8–H9": 1.03}, "bader_charge_e": -1.34, "bader_charges_e": {"C1": -0.51, "H2": 0.04, "H3": 0.05, "C4": 0.45, "C5": -0.46, "H6": 0.04, "H7": 0.04, "N8": -1.34, "H9": 0.36}, "work_function_eV": {"clean": 4.74, "with_it": 4.14}, "largest_move_of_a_slab_atom_Å": 0.14, "poses_and_their_eV_above_it_on_the_structures_mesh": [["C to 1 Si (×2); N to 1 Si", 0.0], ["C to 1 Si (×2); N to 1 Si", 0.26], ["C to 1 Si (×2); C to 1 Ni; N to 1 Si", 0.5]], "structure_Å": "C1 0.00 0.00 1.90; H2 0.82 -0.48 2.45; H3 -0.97 -0.34 2.29; C4 0.13 1.47 1.95; C5 1.44 2.09 2.01; H6 1.44 3.11 2.44; H7 2.23 1.47 2.45; N8 -0.97 2.26 1.77; H9 -0.73 3.24 2.00; Si(s) 0.10 -0.74 0.05; Si(s) 1.97 2.41 0.05; Si(s) -1.76 2.38 0.06"}, "run_times": ["a search for a fragment's poses with the learned potential PET-MAD (117 atoms): 632 s on 16 vCPUs (AMD EPYC).", "relaxations with a learned potential, and not DFT (117 atoms): 37 s on one shared H100.", "rev-vdW-DF2 relaxation of a slab, 4 runs (108 to 117 atoms): 33 to 103 s each on 16 vCPUs (AMD EPYC).", "rev-vdW-DF2 single point on a slab, with a search for lower electronic states, 3 runs (108 to 117 atoms): 26 to 329 s each on 16 vCPUs (AMD EPYC).", "r²SCAN+rVV10 single point on a slab, with a search for lower electronic states, 2 runs (108 to 117 atoms): 128 to 230 s each on 16 vCPUs (AMD EPYC).", "optB88-vdW single point on a slab, with a search for lower electronic states, 2 runs (108 to 117 atoms): 47 to 50 s each on 16 vCPUs (AMD EPYC).", "RPBE single point on a slab, with a search for lower electronic states, 2 runs (108 to 117 atoms): 45 to 50 s each on 16 vCPUs (AMD EPYC).", "rev-vdW-DF2 force constants of an adsorbate by finite differences in the DFT code, 2 runs (117 atoms): 482 to 950 s each on 16 vCPUs (AMD EPYC, Intel Xeon)."]}